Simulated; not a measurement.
{"material": "amorphous SiO₂/largely crystalline HfO₂ with an oxide layer of 75% Mg and 25% Ba", "family": "dipole layers between amorphous silica and largely crystalline hafnia", "design": {"dopant": "Mg", "codopant": "Ba", "share": 25}, "added_cations_1e14_per_cm2": {"Ba": 1.81, "Mg": 5.44}, "method": "Learned potentials made this structure. NEP89 quenched the two films, and PET-MAD relaxed them, and then, with every mass set to 25 u, melted the middle of the stack at 5000 K, held it at 3200 K for 4.5 ps, cooled it to 1400 K in 9 ps and then to 100 K, and relaxed it. r²SCAN at 500 eV (PAW, Γ point, dipole correction) then relaxed it for up to 12 steps, towards 0.12 eV/Å. Atoms tagged 0 stayed where the potentials put them, and those tagged 2 moved as one body. The undoped stacks' and crystalline oxides' values were calculated beforehand in the DFT code, with the same PAW files. A threshold shift is the vacuum step of a blank, which is the same stack with a layer of HfO₂, less this stack's.", "check_against_measurements": "This method missed its check: for six elements, differences between mean shifts were 0.32 V off, where 0.25 was allowed and predicting no change gives 0.44. That supports a large change's direction, and not its size. The other quantities are unchecked. No measured shift was compared for Ba.", "limits": "There is no silicon channel, gate metal or fixed charge, and the layer was put at the interface by hand. The potentials have no explicit long-range electrostatics. PET-MAD's energies favour large dipoles more than r²SCAN's do, so it probably exaggerates differences between layers. The slab's free faces can set its gap. The melt's height is fixed by an assumed volume for each oxide, which the added thickness mostly repeats.", "note": "This is one small glass. Its step scatters from glass to glass by 0.6 to 1.2 V, depending on the layer, so only the mean of many is a prediction. A state's shares are as the DFT code divides it among the atoms, and another division would give other shares.", "zero_of_the_shifts": "The blank only adds HfO₂ to HfO₂, which should shift nothing, yet its vacuum step lies 0.26 ± 0.05 V from that of the stack with no layer, for an unknown cause. So the zero of these shifts is unsure by about that much, and those from the blank were mostly more negative than the measured ones.", "threshold_shift_of_all_cells_V": {"mean": -0.705, "standard_error": 0.079, "cells": 128, "mean_from_the_stack_with_no_layer": -0.441}, "r2SCAN": {"vacuum_step_hafnia_less_silica_eV": -1.174, "slab_gap_eV": 4.166, "highest_filled_state_shares": {"Si": 0.04, "O": 0.94, "Hf": 0.0, "Mg": 0.01, "Ba": 0.0}, "lowest_empty_state_shares": {"Si": 0.06, "O": 0.6, "Hf": 0.11, "Mg": 0.18, "Ba": 0.05}, "threshold_shift_V": -0.23, "largest_force_left_eV_per_angstrom": 0.059, "dopants": {"Ba": {"effective_coordination_number": 5.04, "oxygen_bond_angstrom": 2.632, "share_of_its_oxygens_on_Si": 0.0, "share_of_its_oxygens_on_Hf": 1.0}, "Mg": {"effective_coordination_number": 3.78, "oxygen_bond_angstrom": 1.969, "share_of_its_oxygens_on_Si": 0.5, "share_of_its_oxygens_on_Hf": 0.72}}, "Si_O_Si_bridges": 43, "oxygens_on_one_Si": 10, "O_O_bonds": 0}, "structure_from_the_learned_potentials": {"cell_angstrom": [10.5, 10.5, 28.0], "elements": "Si O Si O O Si Si O Si O O O O Si O Si O O O O Si O Si O O Si Si Si O O O O Si O O Si O O O Si O O O Si O Si O O O O O O O Si Si O O O O O O O Si Si Si O Si O O Si O O O Hf O O O Hf Hf O Hf O O O O O O O O O O Hf O O O Hf O O O Hf O O O O O Hf O O O Hf O Hf O Hf Hf O Hf O O O O O Hf Hf O Hf Hf O O O Hf O Hf Hf O O Hf O O O Hf O Hf Hf O Mg Mg Ba Mg O Ba Mg Mg O O O O O Mg O", "tags": "0000110001101111111110100001111010101101010011010100110011100000000011001221112122121221222111111121221122212212212212111222111122122112212221111111111111111111", "positions_angstrom": [[4.75, 7.036, 8.453], [2.42, 5.132, 5.707], [0.911, 1.338, 5.972], [9.968, 1.146, 5.203], [7.946, 0.272, 11.86], [7.324, 5.611, 9.127], [4.015, 5.354, 6.085], [6.361, 6.863, 8.663], [9.177, 10.267, 5.636], [10.47, 8.381, 9.89], [4.863, 1.448, 11.93], [8.077, 5.046, 7.806], [4.31, 1.02, 14.759], [4.657, 0.332, 10.836], [8.479, 6.273, 10.118], [0.347, 8.392, 11.5], [2.914, 4.655, 10.235], [7.636, 8.071, 11.866], [4.571, 0.838, 9.293], [2.268, 8.695, 8.981], [1.604, 4.634, 9.264], [4.184, 5.686, 7.694], [3.01, 8.488, 10.39], [8.884, 2.545, 7.918], [4.571, 6.675, 5.297], [6.017, 2.934, 6.06], [1.333, 4.062, 6.301], [8.283, 1.221, 10.55], [1.937, 7.99, 11.536], [6.379, 9.616, 13.58], [3.358, 9.903, 11.068], [9.097, 10.41, 7.276], [10.301, 3.096, 11.437], [2.568, 8.235, 5.316], [2.766, 3.362, 12.634], [8.727, 3.839, 6.945], [0.559, 1.716, 11.876], [5.825, 9.677, 10.909], [7.56, 3.459, 5.855], [6.893, 9.448, 12.068], [10.188, 4.301, 6.308], [7.048, 1.264, 9.559], [1.618, 2.688, 5.466], [0.97, 7.788, 8.669], [1.148, 6.183, 8.935], [0.321, 0.737, 13.168], [4.386, 8.223, 7.393], [10.188, 4.064, 12.714], [6.209, 0.022, 7.312], [9.585, 0.732, 9.715], [0.701, 8.116, 7.134], [10.209, 9.089, 5.116], [0.46, 3.81, 10.134], [3.396, 4.638, 11.802], [6.171, 10.5, 5.682], [0.667, 1.459, 7.572], [4.927, 4.452, 12.208], [6.55, 4.466, 9.863], [4.155, 7.405, 9.965], [5.818, 1.536, 5.221], [7.659, 10.104, 5.106], [1.819, 3.884, 7.822], [4.148, 8.184, 5.77], [5.887, 1.155, 8.422], [1.2, 8.951, 5.83], [4.926, 4.071, 5.668], [9.696, 1.158, 8.162], [5.078, 9.391, 5.181], [9.985, 7.177, 12.175], [8.475, 6.695, 11.673], [1.77, 10.483, 5.842], [5.759, 2.565, 7.631], [6.723, 7.679, 19.263], [4.327, 2.447, 22.47], [0.327, 9.451, 20.881], [6.837, 4.341, 19.242], [7.176, 0.65, 15.503], [2.85, 7.689, 16.938], [6.993, 7.697, 21.367], [9.786, 7.507, 18.398], [4.33, 5.946, 22.468], [3.184, 0.698, 22.891], [9.712, 4.365, 18.498], [5.626, 7.696, 22.839], [4.178, 4.835, 17.907], [0.329, 5.949, 20.881], [5.578, 9.45, 20.883], [9.552, 2.054, 17.334], [0.374, 4.197, 22.836], [8.103, 2.447, 21.078], [8.106, 5.948, 21.076], [2.847, 4.53, 16.369], [4.402, 7.622, 18.154], [4.368, 10.348, 17.301], [3.283, 6.309, 15.481], [5.722, 5.927, 18.642], [8.695, 2.688, 11.15], [6.752, 0.448, 19.126], [8.434, 4.198, 22.889], [0.454, 5.989, 18.815], [5.575, 2.448, 20.882], [3.186, 7.698, 22.89], [8.979, 3.882, 15.568], [1.709, 7.731, 19.23], [0.324, 2.446, 20.878], [9.579, 2.446, 22.466], [3.183, 4.198, 22.894], [1.595, 9.281, 16.948], [5.625, 4.196, 22.839], [9.582, 9.446, 22.469], [6.877, 2.492, 17.336], [9.578, 5.946, 22.466], [0.377, 0.698, 22.838], [8.01, 4.046, 17.438], [1.742, 4.198, 21.365], [2.856, 9.448, 21.079], [4.633, 2.708, 13.558], [5.578, 5.947, 20.882], [9.375, 9.95, 17.598], [7.024, 5.761, 17.067], [1.644, 4.165, 19.279], [8.436, 0.699, 22.894], [4.329, 9.448, 22.468], [6.992, 0.698, 21.368], [1.55, 6.104, 17.166], [0.431, 9.32, 18.649], [5.575, 9.266, 18.689], [1.181, 4.131, 15.133], [2.853, 2.448, 21.08], [2.856, 5.946, 21.079], [0.089, 2.556, 15.56], [5.626, 0.699, 22.84], [1.742, 0.697, 21.364], [5.414, 10.048, 15.436], [4.139, 3.66, 15.227], [8.104, 9.448, 21.085], [1.744, 7.697, 21.365], [1.26, 0.711, 19.2], [8.435, 7.695, 22.893], [0.376, 7.699, 22.837], [6.991, 4.197, 21.365], [1.668, 2.571, 17.028], [7.826, 0.692, 17.38], [0.525, 2.582, 18.734], [2.754, 5.885, 12.648], [7.595, 1.185, 13.722], [3.359, 7.274, 13.849], [4.605, 2.339, 18.52], [1.395, 4.659, 13.361], [3.678, 8.8, 15.144], [8.555, 7.726, 16.293], [8.418, 4.111, 13.751], [2.642, 0.122, 15.754], [6.68, 9.256, 16.998], [1.318, 0.914, 14.462], [9.53, 1.417, 13.977], [6.764, 2.937, 13.397], [0.192, 9.729, 12.48], [6.711, 4.088, 11.666], [7.843, 5.538, 12.59]]}, "structure_after_r2SCAN": {"cell_angstrom": [10.5, 10.5, 28.0], "elements": "Si O Si O O Si Si O Si O O O O Si O Si O O O O Si O Si O O Si Si Si O O O O Si O O Si O O O Si O O O Si O Si O O O O O O O Si Si O O O O O O O Si Si Si O Si O O Si O O O Hf O O O Hf Hf O Hf O O O O O O O O O O Hf O O O Hf O O O Hf O O O O O Hf O O O Hf O Hf O Hf Hf O Hf O O O O O Hf Hf O Hf Hf O O O Hf O Hf Hf O O Hf O O O Hf O Hf Hf O Mg Mg Ba Mg O Ba Mg Mg O O O O O Mg O", "tags": "0000110001101111111110100001111010101101010011010100110011100000000011001221112122121221222111111121221122212212212212111222111122122112212221111111111111111111", "positions_angstrom": [[4.75, 7.036, 8.453], [2.42, 5.132, 5.707], [0.911, 1.338, 5.972], [9.968, 1.146, 5.203], [7.865, 0.204, 11.84], [7.307, 5.592, 9.106], [4.015, 5.354, 6.085], [6.361, 6.863, 8.663], [9.177, 10.267, 5.636], [10.43, 8.337, 9.849], [5.005, 1.357, 11.855], [8.077, 5.046, 7.806], [4.44, 0.838, 14.588], [4.691, 0.26, 10.766], [8.531, 6.147, 10.073], [0.352, 8.318, 11.438], [2.94, 4.598, 10.204], [7.784, 8.071, 11.619], [4.547, 0.822, 9.25], [2.251, 8.728, 8.977], [1.623, 4.632, 9.252], [4.184, 5.686, 7.694], [3.005, 8.472, 10.372], [8.884, 2.545, 7.918], [4.571, 6.675, 5.297], [6.017, 2.934, 6.06], [1.333, 4.062, 6.301], [8.264, 1.16, 10.541], [1.925, 7.924, 11.459], [6.149, 9.125, 13.341], [3.388, 9.862, 11.083], [9.097, 10.41, 7.276], [10.34, 3.044, 11.359], [2.568, 8.235, 5.316], [2.854, 3.297, 12.586], [8.727, 3.839, 6.945], [0.648, 1.668, 11.715], [5.851, 9.592, 10.714], [7.56, 3.459, 5.855], [6.856, 9.312, 11.922], [10.188, 4.301, 6.308], [7.035, 1.281, 9.557], [1.618, 2.688, 5.466], [0.97, 7.788, 8.669], [1.196, 6.189, 8.935], [0.424, 0.665, 12.99], [4.386, 8.223, 7.393], [10.255, 4.012, 12.636], [6.209, 0.022, 7.312], [9.56, 0.682, 9.7], [0.701, 8.116, 7.134], [10.209, 9.089, 5.116], [0.45, 3.808, 10.069], [3.464, 4.579, 11.752], [6.171, 10.5, 5.682], [0.667, 1.459, 7.572], [4.991, 4.432, 12.186], [6.498, 4.464, 9.825], [4.137, 7.38, 9.948], [5.818, 1.536, 5.221], [7.659, 10.104, 5.106], [1.819, 3.884, 7.822], [4.148, 8.184, 5.77], [5.887, 1.155, 8.422], [1.2, 8.951, 5.83], [4.926, 4.071, 5.668], [9.696, 1.158, 8.162], [5.078, 9.391, 5.181], [10.042, 7.079, 12.137], [8.537, 6.643, 11.598], [1.77, 10.483, 5.842], [5.759, 2.565, 7.631], [6.974, 7.419, 18.972], [4.566, 2.174, 22.174], [0.566, 9.178, 20.586], [7.033, 4.048, 18.961], [7.344, 0.292, 15.13], [3.04, 7.504, 16.783], [7.232, 7.424, 21.071], [9.964, 7.256, 18.174], [4.568, 5.673, 22.173], [3.423, 0.425, 22.596], [9.91, 4.101, 18.246], [5.865, 7.423, 22.543], [4.343, 4.598, 17.806], [0.568, 5.676, 20.585], [5.816, 9.177, 20.587], [9.717, 1.812, 17.075], [0.613, 3.924, 22.54], [8.342, 2.174, 20.782], [8.344, 5.675, 20.78], [3.018, 4.343, 16.282], [4.62, 7.374, 17.97], [4.543, 10.093, 17.126], [3.646, 6.07, 15.422], [5.924, 5.684, 18.394], [8.722, 2.616, 11.15], [7.008, 0.194, 18.829], [8.672, 3.925, 22.593], [0.621, 5.728, 18.533], [5.813, 2.176, 20.587], [3.424, 7.425, 22.595], [9.177, 3.755, 15.383], [1.93, 7.486, 18.924], [0.563, 2.173, 20.583], [9.817, 2.173, 22.17], [3.421, 3.925, 22.598], [1.75, 9.076, 16.701], [5.863, 3.923, 22.543], [9.82, 9.174, 22.174], [7.062, 2.206, 16.952], [9.817, 5.673, 22.17], [0.616, 0.426, 22.542], [8.177, 3.774, 17.211], [1.981, 3.925, 21.07], [3.094, 9.175, 20.783], [4.719, 2.61, 13.474], [5.816, 5.674, 20.586], [9.561, 9.696, 17.298], [7.196, 5.482, 16.802], [1.859, 3.899, 18.951], [8.674, 0.426, 22.598], [4.568, 9.175, 22.172], [7.231, 0.425, 21.072], [1.691, 5.942, 16.874], [0.6, 9.068, 18.376], [5.803, 9.007, 18.433], [1.365, 3.999, 15.015], [3.091, 2.175, 20.785], [3.095, 5.674, 20.783], [0.274, 2.41, 15.35], [5.864, 0.426, 22.545], [1.98, 0.424, 21.068], [5.51, 9.813, 15.204], [4.321, 3.399, 15.218], [8.343, 9.175, 20.789], [1.982, 7.424, 21.069], [1.454, 0.439, 18.932], [8.674, 7.422, 22.597], [0.615, 7.426, 22.541], [7.23, 3.924, 21.069], [1.86, 2.247, 16.767], [8.004, 0.411, 17.042], [0.72, 2.303, 18.46], [2.83, 5.842, 12.578], [7.751, 1.255, 13.581], [3.772, 7.024, 13.788], [4.827, 2.08, 18.228], [1.449, 4.65, 13.282], [3.797, 8.586, 15.001], [8.713, 7.451, 16.055], [8.49, 4.098, 13.658], [2.748, -0.023, 15.571], [6.85, 9.01, 16.709], [1.451, 0.791, 14.251], [9.664, 1.369, 13.8], [6.837, 2.932, 13.323], [0.167, 9.668, 12.364], [6.754, 4.074, 11.61], [7.862, 5.553, 12.565]]}, "run_times": ["melt and quench of 2 cells with the learned potential PET-MAD, 64 runs (160 atoms): 1,922 to 4,741 s each on 4 vCPUs (AMD EPYC, Intel Xeon).", "r²SCAN relaxation, 128 runs (160 atoms): 96 to 1,049 s each on 16 vCPUs (AMD EPYC, Intel Xeon).", "HSE06 single point, 4 runs (160 atoms): 416 to 700 s each on 16 vCPUs (AMD EPYC, Intel Xeon)."]}